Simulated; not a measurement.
{"formula": "SeO2", "space_group": "P4_2/mbc", "property": "a calculation that gave no result", "of": {"calculation": "a random alloy's supercell", "settings": {"element": "Se", "by": "Fe", "share": 0.37}}, "method": {"name": "a random alloy's supercell, for the crystal as relaxed in r²SCAN+rVV10", "program": "dft"}, "notes": ["The remaining notes are on the crystal's structure and ground state.", "The gap in r²SCAN+rVV10 is typically 20 to 30% too narrow, by our tests."], "caution": "Some of these results are doubtful; see the notes after them.", "structure": {"cell": {"a": 8.283, "c": 5.065}, "sites": [["Se", "8h", 0.1352, 0.207, 0], ["O", "8g", 0.3622, 0.8622, 0.25], ["O", "8h", 0.0586, 0.8278, 0]], "relaxed_in": "r²SCAN+rVV10", "starting_structure": "a measured one from the Crystallography Open Database"}, "ground_state": {"method": "r²SCAN+rVV10", "program": "dft", "energy_above_hull_meV_per_atom": 0, "magnetic_order": "none"}, "notes_on_the_results": {"notes": ["Those differ slightly, which adds to the error of any difference between the runs, and can by itself fail a check.", "The alloy's cell did not settle into a minimum."]}, "run_times": {"this_calculation": ["The learned potential PET-OMat, first guess at the structure, which DFT may not use (24 atoms): 19 s on 4 vCPUs (AMD EPYC).", "r²SCAN+rVV10 single point, 5 runs (24 atoms): from 9 s (54 k-points, light settings) to 24 s (36 k-points, spin-polarised) on 4 vCPUs (AMD EPYC), summing to 80 s.", "r²SCAN+rVV10 single point, 118 runs (spin-polarised): from 7 s (24 atoms, 54 k-points, light settings) to 90 s (24 atoms, 320 k-points) on 16 vCPUs (AMD EPYC), summing to 31 min.", "r²SCAN+rVV10 relaxation, 37 runs (spin-polarised): from 10 s (24 atoms, 54 k-points, 2 steps) to 4.1 min (24 atoms, 108 k-points, 24 steps) on 16 vCPUs (AMD EPYC), summing to 39 min.", "r²SCAN+rVV10 relaxation, with its SCF unconverged, 2 runs (24 atoms, 150 k-points, spin-polarised): 5.8 to 8.2 min each on 16 vCPUs (AMD EPYC).", "r²SCAN+rVV10 relaxation, 2 runs (24 atoms, 150 k-points, spin-polarised, 40 steps): 75 to 90 min each on 32 vCPUs (AMD EPYC).", "r²SCAN+rVV10 single point (24 atoms, 36 k-points, spin-polarised): 4.7 min on 16 vCPUs (AMD EPYC).", "r²SCAN+rVV10 single point with band energies, 3 runs (24 atoms, 160 k-points, spin-polarised): from 25 s (bands at 25 k-points) to 69 s (bands at 128 k-points) on 16 vCPUs (AMD EPYC), summing to 2.0 min.", "The learned potential PET-OMat, relaxations of the shaken end members, with the choice of their supercell (48 atoms): 37 s on 4 vCPUs (AMD EPYC).", "icet and the learned potential PET-OMat, search for a special quasirandom structure, and its relaxation to start DFT from (48 atoms): 1.8 min on 4 vCPUs (AMD EPYC).", "r²SCAN+rVV10 relaxation, unconverged, 10 runs (48 atoms, 36 k-points, spin-polarised): from 2.4 min to 7.5 min (both of those: 7 steps) on 16 vCPUs (AMD EPYC), summing to 39 min.", "Together these used 123 vCPU-hours."]}}